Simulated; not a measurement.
{"formula": "Sc3CoCu", "space_group": "Fmmm", "property": "relaxed structure and formation energy", "method": {"name": "r²SCAN", "program": "dft", "known_error": "On magnetic metals in our tests, it missed measured formation enthalpies by 0.08 eV per atom and volumes by 2% on average. Its competing phases and elements may have used any of our builds. Put on one zero, their energies agreed within 0.13 meV per atom in nine of ten, but about one magnetic run in fifty ended in another state."}, "notes": ["A learned potential took the relaxation's first steps, and DFT finished it. No distortion of lower symmetry was looked for, except any that an order of spins or orbitals brings, so the crystal may be unstable against one.", "The hull is built from a list of measured and predicted phases of these elements, in the same method. Most of those were relaxed by a learned potential and then loosely by DFT, which in a few left the potential's cell as it was.", "In our tests the cohesive energies of 22 transition metals missed by 0.4 eV per atom on average, and a compound carries its elements' errors in proportion.", "The states at the Fermi level are averaged over about 0.1 eV.", "A label such as Sc1 counts that element's sites, in the structure's order.", "The formation energy is relative to hcp Sc (ferromagnetic in r²SCAN, unlike the real metal; the moments lower that metal by about 40 meV per Sc atom), ferromagnetic fcc Co (lower in r²SCAN than its usual form) and fcc Cu.", "Our list of phases has no other structure of this formula, so none was compared.", "r²SCAN puts the magnetic metals Cr, Fe and Co too low in energy beside many of their compounds, so one that has been made can seem unstable, most of all where that element is among its competing phases. In our tests, the formation energies of CoSb, Co₂P, Zr₂Co, HfCo₂, FeGe, FeSi and Cr₃Si lay about 0.1 to 0.2 eV per atom above measured ones, but those of Pt's alloys with Cr or Fe (CrPt₃, FePt, FePt₃ and Fe₃Pt) lay about as far below."], "caution": "Some of these results are doubtful; see the notes after them.", "structure": {"cell": {"a": 5.707, "b": 8.612, "c": 14.579}, "sites": [["Sc", "8i", 0, 0, 0.1952], ["Sc", "16m", 0, 0.1865, 0.3965], ["Co", "8f", 0.25, 0.25, 0.25], ["Cu", "8g", 0.2024, 0, 0]], "relaxed_in": "r²SCAN", "before_relaxation": {"source": "a calculated one from the Alexandria database", "space_group": "Fmmm", "cell": {"a": 5.714, "b": 8.741, "c": 14.614}, "sites": [["Sc", "8i", 0, 0, 0.1938], ["Sc", "16m", 0, 0.1848, 0.3955], ["Co", "8f", 0.25, 0.25, 0.25], ["Cu", "8g", 0.2053, 0, 0]]}}, "values": {"formation_energy_eV_per_atom": -0.168, "energy_above_hull_meV_per_atom": 74, "cohesive_energy_eV_per_atom": 4.31, "band_gap_eV": 0.0, "states_at_fermi_level_per_eV_per_atom": 0.62, "unenhanced_sommerfeld_coefficient_mJ_per_K2_per_mol_of_atoms": 1.47, "density_g_per_cm3": 4.77, "volume_Å3_per_atom": 17.91, "magnetic_order": "antiferromagnetic", "kind_of_order_is_decided_in_this_method": false, "net_moment_μB_per_formula_unit": 0.0, "dimensions_of_bonding": 3, "is_polar": false, "nearest_neighbours_Å": {"Cu–Cu": 2.31, "Sc–Co": 2.63}, "neighbours": {"Sc1": "4 Co at 2.70 Å, 10 Sc at 3.01 to 3.54 Å and 2 Cu at 3.07 Å", "Sc2": "2 Co at 2.63 Å, 4 Cu (2 at 2.78 and 2 at 3.30 Å) and 8 Sc at 3.01 to 3.54 Å", "Co": "8 Sc (4 at 2.63 and 4 at 2.70 Å) and 2 Co at 2.85 Å", "Cu": "1 Cu at 2.31 Å and 10 Sc (4 at 2.78, 2 at 3.07 and 4 at 3.30 Å)"}, "lowest_mixture_of_other_formulas": [{"formula": "Sc2Cu", "space_group": "Pnma", "share_of_atoms": 0.6, "formation_energy_eV_per_atom": -0.205, "structure_is_by_analogy": true}, {"formula": "ScCo", "space_group": "Pm-3m", "share_of_atoms": 0.4, "formation_energy_eV_per_atom": -0.295, "structure_is_from": "the Materials Project"}], "energy_above_that_mixture_meV_per_atom": 74}, "notes_on_the_results": {"notes": ["The magnetic order is undecided, since the lowest states are too close to rank with confidence. DFT often gives a metal weak moments that the real one lacks, so this one's may not be real."]}, "run_times": {"relaxation_and_ground_state": ["The learned potential PET-OMat, first guess at the structure, which DFT may not use (10 atoms): 7 s on 4 vCPUs (AMD EPYC).", "r²SCAN single point, 6 runs (10 atoms): from 14 s (240 k-points, light settings) to 46 s (240 k-points, spin-polarised, light settings) on 4 vCPUs (AMD EPYC), summing to 2.6 min.", "r²SCAN single point, 8 runs (spin-polarised): from 28 s (20 atoms, 120 k-points, light settings) to 93 s (20 atoms, 180 k-points, light settings) on 16 vCPUs (AMD EPYC), summing to 5.6 min.", "r²SCAN relaxation, 4 runs (10 atoms): from 18 s (480 k-points, 5 steps) to 77 s (480 k-points, spin-polarised, 4 steps) on 16 vCPUs (AMD EPYC), summing to 2.6 min.", "r²SCAN single point with band energies (10 atoms, 480 k-points, bands at 213 k-points, spin-polarised): 77 s on 16 vCPUs (AMD EPYC).", "Together these used 2.7 vCPU-hours."]}}